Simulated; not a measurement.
{"formula": "ZnScInTe3", "space_group": "P2_1/m", "property": "effective masses", "method": {"name": "r²SCAN+rVV10 without spin–orbit coupling or phonons, as the bare bands' conductivity masses, averaged over each edge's carriers at 300 K", "program": "The DFT code and BoltzTraP2 26.3.1", "known_error": "In our tests against HSE06 with spin–orbit coupling, r²SCAN's mean masses were 8% off for the electrons of 12 semiconductors and 13% off for the holes of nine, which were mostly too light."}, "notes": ["A carrier's mass is the harmonic mean over directions.", "The distance to the next band is the least at one k-point, among the states within 0.1 eV of the edge.", "Spin–orbit coupling on its heavy atoms can change the masses markedly.", "Coordinates of k are in the reciprocal axes of the conventional cell.", "The remaining notes are on the crystal's structure and ground state.", "Without spin–orbit coupling, a narrow gap in r²SCAN+rVV10 of a compound of Sb, Te, Hg or Tl can be too wide as well as too narrow."], "caution": "The crystal's structure or ground state is in some doubt; see the notes after the results.", "structure": {"cell": {"a": 8.417, "b": 4.192, "c": 10.802, "beta": 109.19}, "sites": [["Zn", "2e", 0.078, 0.25, 0.1101], ["Sc", "2e", 0.6871, 0.25, 0.645], ["In", "2e", 0.2646, 0.25, 0.7858], ["Te", "2e", 0.0665, 0.25, 0.349], ["Te", "2e", 0.5605, 0.25, 0.3622], ["Te", "2e", 0.7551, 0.25, 0.9402]], "relaxed_in": "r²SCAN+rVV10", "starting_structure": "a calculated one from the Open Quantum Materials Database"}, "values": {"electron_mass_mₑ": 0.57, "electron_masses_by_direction_mₑ": {"at 6° from [10−1]": 0.42, "along b": 0.46, "at 21° from [101]": 1.4}, "electron_density_of_states_mass_mₑ": 1.1, "effective_density_of_conduction_states_at_300_K_per_cm3": 2.7e+19, "conduction_bottom_at": "near k = (0, 0.46, 0)", "distance_to_the_next_conduction_band_eV": 0.0, "hole_mass_mₑ": 0.43, "hole_masses_by_direction_mₑ": {"at 18° from [10−1]": 0.29, "at 3° from [101]": 0.57, "along b": 0.61}, "hole_density_of_states_mass_mₑ": 0.87, "effective_density_of_valence_states_at_300_K_per_cm3": 2e+19, "valence_top_at": "near k = (0.37, 0, −0.2)", "distance_to_the_next_valence_band_eV": 0.45}, "ground_state": {"method": "r²SCAN+rVV10", "program": "dft", "energy_above_hull_meV_per_atom": 67, "magnetic_order": "none"}, "notes_on_the_results": {"notes": ["The remaining notes are on the crystal's structure and ground state.", "Started from a learned potential's guess instead, DFT relaxes the crystal into another form, with space group P2_1/m and 30.07 Å³ per atom, which is 10 meV per atom lower, and which the energy above the hull doesn't count."]}, "run_times": {"this_property": ["r²SCAN+rVV10 single point with band energies, 6 runs (12 atoms, 60 k-points): from 13 s (bands at 260 k-points) to 22 s (bands at 320 k-points) on 16 vCPUs, summing to 1.7 min.", "r²SCAN+rVV10 single point with band energies (12 atoms, 60 k-points, bands at 2 k-points): 17 s on 4 vCPUs (Intel Xeon).", "BoltzTraP2, band interpolation and Boltzmann transport (12 atoms, 3 bands, 783 irreducible k-points): 25 s on 4 vCPUs (AMD EPYC).", "Together these used 30 vCPU-minutes."]}}